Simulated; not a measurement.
{"subject": "A step of wet etching: the Si–N bond of Si(NH₂)₃–N(SiH₃)₂, attacked in water by H₃PO₄ with H₃O⁺, with 3 further water molecules", "context": "The cluster is a free molecule that stands for one site of silicon nitride, with no lattice to hold it. The etchant is met in hot phosphoric acid. Clusters and etchants are crossed systematically, so this needn't be a workable etch, and one step's rate isn't a film's etch rate.", "cluster_smiles": "N[Si:1](N)(N)[N:2]([SiH3])[SiH3]", "etchant_smiles": "[OH:3]P(O)(O)=O.[OH3+]", "numbered_atoms": "1 is the centre, 2 leaves it, and 3 or an atom like it attacks. Protons on N, O, S and halogens are free to move, so the names are of the starting forms.", "total_charge": 1, "method": {"search": "A learned potential (OrbMol-v2), with a correction for the solvent that we fitted to DFT, searched at random for the complexes, intermediates and saddles, with protons passing directly or by way of the other molecules. It kept only paths on which the named etchant breaks the named bond, though a water may bind the centre too, and which leave the cluster's other bonds whole. So an attack by another of the molecules, on another bond or on a capping group may be faster. Most of that search ran on a quicker network that we taught to copy the potential, which then refined the lowest. All structures are closed shells, so no path by way of radicals, or of the solid's own electrons and holes, was searched.", "structures_and_vibrations": "B3LYP-D4 in PySCF, in a C-PCM continuum of water with SMD's radii (but at least 2 Å for metals), then converged the lowest candidates, followed each saddle downhill to both its ends by relaxations in short steps, and gave the vibrations, by differences of its forces. Its basis is def2-SVP on H to F, and def2-TZVP on heavier atoms without the main groups' f functions, with diffuse functions on N, chalcogens and halogens. Every structure, vibration and energy here is from DFT or beyond. ", "energies": "Final energies are single points by PySCF, in the def2-TZVPD basis with density fitting, in SMD's continuum of water at 25 °C, with SMD18's radii for Br and I and at least 2 Å for each metal. Elements past Kr have def2's scalar-relativistic core potentials, and there is no other relativity, no spin–orbit coupling and no counterpoise correction. The second continuum is C-PCM, with 1.2 times the van der Waals radii (1.32 Å for H, and at least 2.4 Å for metals) and no surface tensions. The values in a vacuum are on the same structures. There most ions with two or more negative charges don't bind their last electrons, which only the basis holds in. CCSD(T) is a composite estimate of its basis limit in a vacuum, with ωB97M-V's solvation energy added: Hartree–Fock in quadruple zeta, MP2's correlation extrapolated from triple and quadruple zeta (both by PySCF), and Psi4's DLPNO-CCSD(T) less its local MP2 in triple zeta, with its normal cut-offs, but for a tight one on pairs and looser ones on triples. The bases are jun-cc-pV(n+d)Z for H, B to F and Al to Cl, cc-pwCVnZ for the d block, and aug-cc-pwCVnZ less its highest diffuse shell for the heavier p block, with core potentials from Cu on. The d block's outer cores and the heavier p block's d shells are correlated, and other cores are frozen. On 14 small reactions of ours, the local approximation was 0.014 eV (0.6% of their mean size) from canonical CCSD(T) on average, and at most 0.04 eV (3%), and bound every complex a little too weakly.", "charges_and_bond_orders": "Charges, Wiberg's bond orders (both in intrinsic atomic orbitals) and frontier levels are ωB97M-V's in SMD. Atoms are numbered by their lines in that point's own structure, and angles are in degrees.", "free_energies": "A free energy adds to each method's energy the zero-point and thermal terms of a rigid rotor and harmonic oscillator, with Grimme's free-rotor entropy for soft modes, at 1 mol/L. Each state is the lowest arrangement that was found for it, with no symmetry number or entropy of conformers, so values are for one bond. Changes of conformer and of hydrogen bonds, the moves of protons away from an intermediate's centre or within the reactants' and products' complexes, and a metal's uptake of water are all taken to be fast.", "barriers_and_rates": "The barrier is the largest rise in free energy along the path, from the separate reactants, their complex, or any intermediate that is reached before that rise's top. B3LYP-D4, with estimated thermal terms, judges which minima off the path are so reached. But where such a minimum seemed deep enough to raise the barrier, and its way in lay within about 30 kJ/mol of that top, ωB97M-V at 25 °C settles it for all methods. Every method's barrier is along the path that is lowest by ωB97M-V, which needn't be its own lowest. Rates are Eyring's, with no tunnelling or recrossing. The continuum is that of pure water at 25 °C at every temperature, which is a rough stand-in for a hot or concentrated bath, and its own entropy is counted in the energy. Bringing molecules together costs a gas's entropy here, so a barrier from the separate reactants probably grows too fast with temperature, by roughly 15 kJ/mol in 100 K, and these rates give no reliable activation energy."}, "known_errors": "These calculations missed their check against measurements, in every method. On 31 measured rates of molecules in water, ωB97M-V's barriers are 13 kJ/mol (17%) off on average, which is over a hundredfold in rate. It orders 49 of 53 clearly different pairs of molecules' rates rightly, but its differences are about as far off as the measured ones are large. Against 19 etch rates of Si, Ge and their compounds, each taken as one site's barrier, it's 27 kJ/mol (30%) off, and orders only 16 of 21 clear pairs rightly, so it doesn't predict selectivities. Its 22 activation energies are 30 kJ/mol (51%) too low on average. No molecule tested an oxidation, fluoride's attack on Si, or any bond of Si or Ge but Si–O, and nothing tested HfO₂, ZrO₂, a low-k film or any III–V compound but AlN. For Si–N bonds, ωB97M-V's barriers are 38 kJ/mol (40%) too low on average against six etch rates of silicon nitride, and they wrongly make it faster than silica in dilute HF. In our own tests, three new searches in place of the one, with an earlier and less thorough way of following them up, moved 102 barriers by 4 kJ/mol (6%) on average, 13 of them by over 10, and by at most 26. Converging and vibrating the structures again in a triple-zeta basis on every atom moved 21 smaller cases' barriers by 1.2 kJ/mol (1.4%) on average, and by at most 4. The forces leave out the grid's response. Adding it, on a finer grid, moved 34 structures' free energies by 0.3 kJ/mol on average (0.4% of a typical barrier), and by at most 3.", "separate_reactants": {"about": "The zero of every level is the cluster alone at 1 mol/L, and the etchant together with its waters at 1 mol/L, each in the continuum. That leaves out the coming together of H₃PO₄ and H₃O⁺ from a dilute bath, whose free energy is +10 kJ/mol by ωB97M-V at 1 mol/L, from three waters round each. The etchant's waters are arranged as in a further search, for forms with fewer hydrogen bonds, whose softer vibrations lower the free energy. ", "cluster": {"centre": "Si2", "centre's_charge": 1.73, "centre's_neighbours": [{"atoms": "Si2–N5", "group": "N(Si)(Si), which leaves", "length_ang": 1.753, "bond_order": 0.69, "charge": -1.33, "hydrogen_bonds_accepted": 0}, {"atoms": "Si2–N1", "group": "NH₂", "length_ang": 1.714, "bond_order": 0.82, "charge": -1.05, "hydrogen_bonds_accepted": 0, "angle_from_the_leaving_atom": 118}, {"atoms": "Si2–N3", "group": "NH₂", "length_ang": 1.719, "bond_order": 0.8, "charge": -1.04, "hydrogen_bonds_accepted": 0, "angle_from_the_leaving_atom": 104}, {"atoms": "Si2–N4", "group": "NH₂", "length_ang": 1.718, "bond_order": 0.8, "charge": -1.04, "hydrogen_bonds_accepted": 0, "angle_from_the_leaving_atom": 104}], "highest_filled_eV": -9.353, "lowest_empty_eV": 0.843}, "etchant_with_its_waters": {"molecules": "H₄PO₄⁺ + 4 H₂O", "highest_filled_eV": -12.009, "imaginary_modes_counted_as_real_per_cm": ["22i"]}}, "mechanism": "associative: the centre takes a new group, and the bond breaks afterwards", "lowest_path_found": [{"point": "the reactants' complex", "molecules": "Si₃H₁₄N₄²⁺ + H₂PO₄⁻ + 4 H₂O", "free_energy_at_25_C_kJ_per_mol": {"ωB97M-V": -17.9, "PBE0-D3(BJ)": -30.7, "r²SCAN-D4": -25.3, "LC-ωPBE-D3(BJ)": -24.6, "ωB97M-V in C-PCM": -11.5}, "energy_without_thermal_terms_by_ωB97M-V_kJ_per_mol": -112.0, "centre": "Si2", "centre's_charge": 1.79, "centre's_neighbours": [{"atoms": "Si2–N5", "group": "N(Si)(Si), which leaves", "length_ang": 1.686, "bond_order": 0.87, "charge": -1.32, "hydrogen_bonds_accepted": 0}, {"atoms": "Si2–N1", "group": "NH₃", "length_ang": 1.811, "bond_order": 0.61, "charge": -0.81, "hydrogen_bonds_accepted": 0, "angle_from_the_leaving_atom": 109}, {"atoms": "Si2–N3", "group": "NH₂", "length_ang": 1.67, "bond_order": 0.93, "charge": -1.03, "hydrogen_bonds_accepted": 0, "angle_from_the_leaving_atom": 114}, {"atoms": "Si2–N4", "group": "NH₃", "length_ang": 1.808, "bond_order": 0.61, "charge": -0.81, "hydrogen_bonds_accepted": 0, "angle_from_the_leaving_atom": 112}]}, {"point": "saddle 1", "what": "Between the two ends of its descents, Si2–O11 forms.", "unstable_mode_per_cm": "40i", "that_mode_mostly_changes": ["Si2–O11"], "free_energy_at_25_C_kJ_per_mol": {"ωB97M-V": -4.3, "PBE0-D3(BJ)": -8.6, "r²SCAN-D4": -7.4, "LC-ωPBE-D3(BJ)": -8.9, "ωB97M-V in C-PCM": 7.9}, "energy_without_thermal_terms_by_ωB97M-V_kJ_per_mol": -107.2, "centre": "Si2", "centre's_charge": 1.76, "centre's_neighbours": [{"atoms": "Si2–N5", "group": "N(Si)(Si), which leaves", "length_ang": 1.688, "bond_order": 0.86, "charge": -1.32, "hydrogen_bonds_accepted": 0}, {"atoms": "Si2–N1", "group": "NH₂", "length_ang": 1.668, "bond_order": 0.94, "charge": -1.01, "hydrogen_bonds_accepted": 0, "angle_from_the_leaving_atom": 117}, {"atoms": "Si2–N3", "group": "NH₃", "length_ang": 1.818, "bond_order": 0.6, "charge": -0.79, "hydrogen_bonds_accepted": 0, "angle_from_the_leaving_atom": 110}, {"atoms": "Si2–N4", "group": "NH₃", "length_ang": 1.834, "bond_order": 0.59, "charge": -0.79, "hydrogen_bonds_accepted": 0, "angle_from_the_leaving_atom": 111}, {"atoms": "Si2–O11", "group": "O(P)", "length_ang": 2.9, "bond_order": 0.06, "charge": -1.05, "hydrogen_bonds_accepted": 1, "angle_from_the_leaving_atom": 86}]}, {"point": "intermediate 1", "what": "an adduct", "molecules": "Si₃H₁₆PN₄O₄⁺ + 4 H₂O", "free_energy_at_25_C_kJ_per_mol": {"ωB97M-V": -82.0, "PBE0-D3(BJ)": -92.2, "r²SCAN-D4": -87.2, "LC-ωPBE-D3(BJ)": -91.7, "ωB97M-V in C-PCM": -74.7}, "energy_without_thermal_terms_by_ωB97M-V_kJ_per_mol": -190.4, "centre": "Si2", "centre's_charge": 1.73, "centre's_neighbours": [{"atoms": "Si2–N5", "group": "N(Si)(Si), which leaves", "length_ang": 1.744, "bond_order": 0.7, "charge": -1.33, "hydrogen_bonds_accepted": 0}, {"atoms": "Si2–N1", "group": "NH₃", "length_ang": 1.963, "bond_order": 0.46, "charge": -0.76, "hydrogen_bonds_accepted": 0, "angle_from_the_leaving_atom": 94}, {"atoms": "Si2–N3", "group": "NH₃", "length_ang": 1.957, "bond_order": 0.46, "charge": -0.76, "hydrogen_bonds_accepted": 0, "angle_from_the_leaving_atom": 94}, {"atoms": "Si2–N4", "group": "NH₂", "length_ang": 1.717, "bond_order": 0.84, "charge": -0.99, "hydrogen_bonds_accepted": 1, "angle_from_the_leaving_atom": 122}, {"atoms": "Si2–O11", "group": "O(P)", "length_ang": 1.681, "bond_order": 0.63, "charge": -0.96, "hydrogen_bonds_accepted": 0, "angle_from_the_leaving_atom": 110}]}, {"point": "saddle 2", "what": "Between the two ends of its descents, H22 moves from O13 to N4.", "unstable_mode_per_cm": "963i", "that_mode_mostly_changes": ["N4–H22", "O13–H22"], "free_energy_at_25_C_kJ_per_mol": {"ωB97M-V": -68.5, "PBE0-D3(BJ)": -82.8, "r²SCAN-D4": -82.1, "LC-ωPBE-D3(BJ)": -80.9, "ωB97M-V in C-PCM": -51.4}, "energy_without_thermal_terms_by_ωB97M-V_kJ_per_mol": -168.3, "note": "By ωB97M-V, with the thermal terms, it lies under a neighbouring minimum, and so is no barrier from that side.", "centre": "Si2", "centre's_charge": 1.76, "centre's_neighbours": [{"atoms": "Si2–N5", "group": "N(Si)(Si), which leaves", "length_ang": 1.726, "bond_order": 0.76, "charge": -1.33, "hydrogen_bonds_accepted": 0}, {"atoms": "Si2–N1", "group": "NH₃", "length_ang": 1.964, "bond_order": 0.46, "charge": -0.76, "hydrogen_bonds_accepted": 0, "angle_from_the_leaving_atom": 95}, {"atoms": "Si2–N3", "group": "NH₃", "length_ang": 1.961, "bond_order": 0.46, "charge": -0.76, "hydrogen_bonds_accepted": 0, "angle_from_the_leaving_atom": 95}, {"atoms": "Si2–N4", "group": "NH₂", "length_ang": 1.789, "bond_order": 0.69, "charge": -0.88, "hydrogen_bonds_accepted": 1, "angle_from_the_leaving_atom": 124}, {"atoms": "Si2–O11", "group": "O(P)", "length_ang": 1.655, "bond_order": 0.69, "charge": -0.97, "hydrogen_bonds_accepted": 0, "angle_from_the_leaving_atom": 112}], "other_changing_bonds": [{"atoms": "N4–H22", "length_ang": 1.319, "bond_order": 0.41}, {"atoms": "O13–H22", "length_ang": 1.208, "bond_order": 0.43}], "other_imaginary_modes_counted_as_real_per_cm": ["35i"]}, {"point": "intermediate 2", "what": "an adduct", "molecules": "Si₃H₁₆PN₄O₄⁺ + 4 H₂O", "free_energy_at_25_C_kJ_per_mol": {"ωB97M-V": -62.1, "PBE0-D3(BJ)": -74.6, "r²SCAN-D4": -69.2, "LC-ωPBE-D3(BJ)": -73.8, "ωB97M-V in C-PCM": -45.7}, "energy_without_thermal_terms_by_ωB97M-V_kJ_per_mol": -177.9, "centre": "Si2", "centre's_charge": 1.77, "centre's_neighbours": [{"atoms": "Si2–N5", "group": "N(Si)(Si), which leaves", "length_ang": 1.722, "bond_order": 0.77, "charge": -1.33, "hydrogen_bonds_accepted": 0}, {"atoms": "Si2–N1", "group": "NH₃", "length_ang": 1.936, "bond_order": 0.48, "charge": -0.77, "hydrogen_bonds_accepted": 0, "angle_from_the_leaving_atom": 95}, {"atoms": "Si2–N3", "group": "NH₃", "length_ang": 1.845, "bond_order": 0.6, "charge": -0.79, "hydrogen_bonds_accepted": 0, "angle_from_the_leaving_atom": 120}, {"atoms": "Si2–N4", "group": "NH₃", "length_ang": 1.966, "bond_order": 0.46, "charge": -0.76, "hydrogen_bonds_accepted": 0, "angle_from_the_leaving_atom": 94}, {"atoms": "Si2–O8", "group": "O(P)", "length_ang": 1.643, "bond_order": 0.73, "charge": -0.97, "hydrogen_bonds_accepted": 0, "angle_from_the_leaving_atom": 116}]}, {"point": "saddle 3", "what": "Between the two ends of its descents, Si2–O13 forms.", "unstable_mode_per_cm": "93i", "that_mode_mostly_changes": ["Si2–O13"], "free_energy_at_25_C_kJ_per_mol": {"ωB97M-V": -56.2, "PBE0-D3(BJ)": -63.1, "r²SCAN-D4": -60.0, "LC-ωPBE-D3(BJ)": -67.1, "ωB97M-V in C-PCM": -40.7}, "energy_without_thermal_terms_by_ωB97M-V_kJ_per_mol": -175.5, "centre": "Si2", "centre's_charge": 1.75, "centre's_neighbours": [{"atoms": "Si2–N5", "group": "N(Si)(Si), which leaves", "length_ang": 1.718, "bond_order": 0.78, "charge": -1.33, "hydrogen_bonds_accepted": 0}, {"atoms": "Si2–N1", "group": "NH₃", "length_ang": 1.943, "bond_order": 0.49, "charge": -0.75, "hydrogen_bonds_accepted": 0, "angle_from_the_leaving_atom": 99}, {"atoms": "Si2–N3", "group": "NH₃", "length_ang": 1.894, "bond_order": 0.53, "charge": -0.77, "hydrogen_bonds_accepted": 0, "angle_from_the_leaving_atom": 101}, {"atoms": "Si2–N4", "group": "NH₃", "length_ang": 1.897, "bond_order": 0.55, "charge": -0.76, "hydrogen_bonds_accepted": 0, "angle_from_the_leaving_atom": 109}, {"atoms": "Si2–O11", "group": "O(P)", "length_ang": 1.661, "bond_order": 0.67, "charge": -0.97, "hydrogen_bonds_accepted": 0, "angle_from_the_leaving_atom": 106}, {"atoms": "Si2–O13", "group": "OH₂", "length_ang": 2.998, "bond_order": 0.05, "charge": -0.83, "hydrogen_bonds_accepted": 1, "angle_from_the_leaving_atom": 173}]}, {"point": "intermediate 3", "what": "an adduct", "molecules": "Si₃H₁₈PN₄O₅⁺ + 3 H₂O", "free_energy_at_25_C_kJ_per_mol": {"ωB97M-V": -97.0, "PBE0-D3(BJ)": -102.7, "r²SCAN-D4": -102.0, "LC-ωPBE-D3(BJ)": -111.1, "ωB97M-V in C-PCM": -78.5}, "energy_without_thermal_terms_by_ωB97M-V_kJ_per_mol": -221.0, "centre": "Si2", "centre's_charge": 1.7, "centre's_neighbours": [{"atoms": "Si2–N5", "group": "N(Si)(Si), which leaves", "length_ang": 1.794, "bond_order": 0.66, "charge": -1.33, "hydrogen_bonds_accepted": 0}, {"atoms": "Si2–N1", "group": "NH₃", "length_ang": 1.931, "bond_order": 0.5, "charge": -0.75, "hydrogen_bonds_accepted": 0, "angle_from_the_leaving_atom": 93}, {"atoms": "Si2–N3", "group": "NH₃", "length_ang": 1.939, "bond_order": 0.49, "charge": -0.75, "hydrogen_bonds_accepted": 0, "angle_from_the_leaving_atom": 94}, {"atoms": "Si2–N4", "group": "NH₃", "length_ang": 1.964, "bond_order": 0.48, "charge": -0.75, "hydrogen_bonds_accepted": 0, "angle_from_the_leaving_atom": 95}, {"atoms": "Si2–O11", "group": "O(P)", "length_ang": 1.732, "bond_order": 0.57, "charge": -0.98, "hydrogen_bonds_accepted": 0, "angle_from_the_leaving_atom": 91}, {"atoms": "Si2–O13", "group": "OH₂", "length_ang": 1.887, "bond_order": 0.45, "charge": -0.73, "hydrogen_bonds_accepted": 0, "angle_from_the_leaving_atom": 178}]}, {"point": "saddle 4", "what": "Between the two ends of its descents, H32 moves from O13 to O8.", "unstable_mode_per_cm": "796i", "that_mode_mostly_changes": ["O13–H32", "O8–H32"], "free_energy_at_25_C_kJ_per_mol": {"ωB97M-V": -109.4, "PBE0-D3(BJ)": -117.6, "r²SCAN-D4": -117.6, "LC-ωPBE-D3(BJ)": -125.4, "ωB97M-V in C-PCM": -98.2}, "energy_without_thermal_terms_by_ωB97M-V_kJ_per_mol": -218.3, "note": "By ωB97M-V, with the thermal terms, it lies under a neighbouring minimum, and so is no barrier from that side.", "centre": "Si2", "centre's_charge": 1.7, "centre's_neighbours": [{"atoms": "Si2–N5", "group": "N(Si)(Si), which leaves", "length_ang": 1.804, "bond_order": 0.65, "charge": -1.32, "hydrogen_bonds_accepted": 0}, {"atoms": "Si2–N1", "group": "NH₃", "length_ang": 1.932, "bond_order": 0.49, "charge": -0.75, "hydrogen_bonds_accepted": 0, "angle_from_the_leaving_atom": 92}, {"atoms": "Si2–N3", "group": "NH₃", "length_ang": 1.952, "bond_order": 0.48, "charge": -0.75, "hydrogen_bonds_accepted": 0, "angle_from_the_leaving_atom": 92}, {"atoms": "Si2–N4", "group": "NH₃", "length_ang": 1.969, "bond_order": 0.47, "charge": -0.75, "hydrogen_bonds_accepted": 0, "angle_from_the_leaving_atom": 95}, {"atoms": "Si2–O11", "group": "O(P)", "length_ang": 1.755, "bond_order": 0.54, "charge": -0.97, "hydrogen_bonds_accepted": 0, "angle_from_the_leaving_atom": 90}, {"atoms": "Si2–O13", "group": "OH₂", "length_ang": 1.814, "bond_order": 0.52, "charge": -0.8, "hydrogen_bonds_accepted": 0, "angle_from_the_leaving_atom": 178}], "other_changing_bonds": [{"atoms": "O8–H32", "length_ang": 1.212, "bond_order": 0.41}, {"atoms": "O13–H32", "length_ang": 1.206, "bond_order": 0.42}], "other_imaginary_modes_counted_as_real_per_cm": ["14i"]}, {"point": "intermediate 4", "what": "an adduct", "molecules": "Si₃H₁₈PN₄O₅⁺ + 3 H₂O", "free_energy_at_25_C_kJ_per_mol": {"ωB97M-V": -128.4, "PBE0-D3(BJ)": -128.8, "r²SCAN-D4": -128.3, "LC-ωPBE-D3(BJ)": -138.8, "ωB97M-V in C-PCM": -117.1}, "energy_without_thermal_terms_by_ωB97M-V_kJ_per_mol": -247.8, "centre": "Si2", "centre's_charge": 1.72, "centre's_neighbours": [{"atoms": "Si2–N5", "group": "N(Si)(Si), which leaves", "length_ang": 1.802, "bond_order": 0.64, "charge": -1.32, "hydrogen_bonds_accepted": 0}, {"atoms": "Si2–N1", "group": "NH₃", "length_ang": 1.961, "bond_order": 0.46, "charge": -0.74, "hydrogen_bonds_accepted": 0, "angle_from_the_leaving_atom": 92}, {"atoms": "Si2–N3", "group": "NH₃", "length_ang": 1.95, "bond_order": 0.47, "charge": -0.75, "hydrogen_bonds_accepted": 0, "angle_from_the_leaving_atom": 94}, {"atoms": "Si2–N4", "group": "NH₃", "length_ang": 1.997, "bond_order": 0.46, "charge": -0.76, "hydrogen_bonds_accepted": 0, "angle_from_the_leaving_atom": 178}, {"atoms": "Si2–O8", "group": "O(P)", "length_ang": 1.779, "bond_order": 0.51, "charge": -0.97, "hydrogen_bonds_accepted": 0, "angle_from_the_leaving_atom": 91}, {"atoms": "Si2–O13", "group": "OH", "length_ang": 1.721, "bond_order": 0.61, "charge": -0.91, "hydrogen_bonds_accepted": 0, "angle_from_the_leaving_atom": 92}], "imaginary_modes_counted_as_real_per_cm": ["30i"]}, {"point": "saddle 5", "what": "Between the two ends of its descents, H30 moves from O15 to N5, H37 moves from O16 to O15 and H40 moves from O10 to O16.", "unstable_mode_per_cm": "502i", "that_mode_mostly_changes": ["N5–H30", "O15–H30"], "free_energy_at_25_C_kJ_per_mol": {"ωB97M-V": -70.1, "PBE0-D3(BJ)": -80.5, "r²SCAN-D4": -83.5, "LC-ωPBE-D3(BJ)": -86.7, "ωB97M-V in C-PCM": -43.9}, "energy_without_thermal_terms_by_ωB97M-V_kJ_per_mol": -190.0, "centre": "Si2", "centre's_charge": 1.71, "centre's_neighbours": [{"atoms": "Si2–N5", "group": "N(Si)(Si), which leaves", "length_ang": 1.886, "bond_order": 0.56, "charge": -1.24, "hydrogen_bonds_accepted": 1}, {"atoms": "Si2–N1", "group": "NH₃", "length_ang": 1.977, "bond_order": 0.46, "charge": -0.74, "hydrogen_bonds_accepted": 0, "angle_from_the_leaving_atom": 93}, {"atoms": "Si2–N3", "group": "NH₃", "length_ang": 1.943, "bond_order": 0.48, "charge": -0.75, "hydrogen_bonds_accepted": 0, "angle_from_the_leaving_atom": 95}, {"atoms": "Si2–N4", "group": "NH₃", "length_ang": 1.99, "bond_order": 0.46, "charge": -0.76, "hydrogen_bonds_accepted": 0, "angle_from_the_leaving_atom": 176}, {"atoms": "Si2–O8", "group": "O(P)", "length_ang": 1.741, "bond_order": 0.56, "charge": -0.99, "hydrogen_bonds_accepted": 0, "angle_from_the_leaving_atom": 88}, {"atoms": "Si2–O13", "group": "OH", "length_ang": 1.713, "bond_order": 0.62, "charge": -0.91, "hydrogen_bonds_accepted": 0, "angle_from_the_leaving_atom": 92}], "other_changing_bonds": [{"atoms": "N5–H30", "length_ang": 1.463, "bond_order": 0.29}, {"atoms": "O15–H30", "length_ang": 1.119, "bond_order": 0.53}, {"atoms": "O15–H37", "length_ang": 1.052, "bond_order": 0.6}, {"atoms": "O16–H37", "length_ang": 1.462, "bond_order": 0.23}]}, {"point": "intermediate 5", "what": "an adduct", "molecules": "Si₃H₁₈PN₄O₅⁺ + 3 H₂O", "free_energy_at_25_C_kJ_per_mol": {"ωB97M-V": -101.4, "PBE0-D3(BJ)": -104.6, "r²SCAN-D4": -103.7, "LC-ωPBE-D3(BJ)": -114.5, "ωB97M-V in C-PCM": -85.7}, "energy_without_thermal_terms_by_ωB97M-V_kJ_per_mol": -230.5, "centre": "Si2", "centre's_charge": 1.72, "centre's_neighbours": [{"atoms": "Si2–N5", "group": "NH(Si)(Si), which leaves", "length_ang": 1.984, "bond_order": 0.46, "charge": -1.09, "hydrogen_bonds_accepted": 0}, {"atoms": "Si2–N1", "group": "NH₃", "length_ang": 1.952, "bond_order": 0.49, "charge": -0.76, "hydrogen_bonds_accepted": 0, "angle_from_the_leaving_atom": 177}, {"atoms": "Si2–N3", "group": "NH₃", "length_ang": 1.935, "bond_order": 0.5, "charge": -0.76, "hydrogen_bonds_accepted": 0, "angle_from_the_leaving_atom": 92}, {"atoms": "Si2–N4", "group": "NH₃", "length_ang": 1.942, "bond_order": 0.48, "charge": -0.74, "hydrogen_bonds_accepted": 0, "angle_from_the_leaving_atom": 92}, {"atoms": "Si2–O8", "group": "O(P)", "length_ang": 1.729, "bond_order": 0.57, "charge": -0.99, "hydrogen_bonds_accepted": 0, "angle_from_the_leaving_atom": 86}, {"atoms": "Si2–O13", "group": "OH", "length_ang": 1.704, "bond_order": 0.63, "charge": -0.91, "hydrogen_bonds_accepted": 0, "angle_from_the_leaving_atom": 91}]}, {"point": "saddle 6", "what": "Between the two ends of its descents, Si2–N5 breaks.", "unstable_mode_per_cm": "102i", "that_mode_mostly_changes": ["Si2–N5"], "free_energy_at_25_C_kJ_per_mol": {"ωB97M-V": -80.5, "PBE0-D3(BJ)": -82.1, "r²SCAN-D4": -85.2, "LC-ωPBE-D3(BJ)": -86.2, "ωB97M-V in C-PCM": -66.6}, "energy_without_thermal_terms_by_ωB97M-V_kJ_per_mol": -200.3, "centre": "Si2", "centre's_charge": 1.79, "centre's_neighbours": [{"atoms": "Si2–N5", "group": "NH(Si)(Si), which leaves", "length_ang": 2.748, "bond_order": 0.12, "charge": -1.17, "hydrogen_bonds_accepted": 0}, {"atoms": "Si2–N1", "group": "NH₃", "length_ang": 1.867, "bond_order": 0.55, "charge": -0.78, "hydrogen_bonds_accepted": 0, "angle_from_the_leaving_atom": 176}, {"atoms": "Si2–N3", "group": "NH₃", "length_ang": 1.892, "bond_order": 0.53, "charge": -0.76, "hydrogen_bonds_accepted": 0, "angle_from_the_leaving_atom": 88}, {"atoms": "Si2–N4", "group": "NH₃", "length_ang": 1.931, "bond_order": 0.5, "charge": -0.75, "hydrogen_bonds_accepted": 0, "angle_from_the_leaving_atom": 87}, {"atoms": "Si2–O8", "group": "O(P)", "length_ang": 1.68, "bond_order": 0.64, "charge": -0.98, "hydrogen_bonds_accepted": 0, "angle_from_the_leaving_atom": 76}, {"atoms": "Si2–O13", "group": "OH", "length_ang": 1.661, "bond_order": 0.74, "charge": -0.88, "hydrogen_bonds_accepted": 0, "angle_from_the_leaving_atom": 80}]}, {"point": "the products' complex", "molecules": "SiH₁₁PN₃O₅⁺ + Si₂H₇N + 3 H₂O", "free_energy_at_25_C_kJ_per_mol": {"ωB97M-V": -103.5, "PBE0-D3(BJ)": -111.5, "r²SCAN-D4": -113.6, "LC-ωPBE-D3(BJ)": -110.4, "ωB97M-V in C-PCM": -85.6}, "energy_without_thermal_terms_by_ωB97M-V_kJ_per_mol": -215.6, "centre": "Si2", "centre's_charge": 1.84, "centre's_neighbours": [{"atoms": "Si2–N5", "group": "NH(Si)(Si), which leaves", "length_ang": 4.085, "bond_order": 0, "charge": -1.19, "hydrogen_bonds_accepted": 1}, {"atoms": "Si2–N1", "group": "NH₃", "length_ang": 1.924, "bond_order": 0.5, "charge": -0.78, "hydrogen_bonds_accepted": 0}, {"atoms": "Si2–N3", "group": "NH₃", "length_ang": 1.859, "bond_order": 0.55, "charge": -0.79, "hydrogen_bonds_accepted": 0}, {"atoms": "Si2–N4", "group": "NH₃", "length_ang": 1.91, "bond_order": 0.5, "charge": -0.76, "hydrogen_bonds_accepted": 0}, {"atoms": "Si2–O8", "group": "O(P)", "length_ang": 1.633, "bond_order": 0.71, "charge": -0.99, "hydrogen_bonds_accepted": 0}, {"atoms": "Si2–O13", "group": "OH", "length_ang": 1.641, "bond_order": 0.79, "charge": -0.88, "hydrogen_bonds_accepted": 0}]}], "net_reaction": {"about": "That bond's reaction with the neutral reagent, between separate molecules in the continuum with no explicit water, each at 1 mol/L but for water, which is pure. The form of N[Si](N)(N)OP(=O)(O)O that is used has NH₃(Si) and O(P) in place of the named form's NH₂(Si) and OH(P), since none was found that is clearly lower by ωB97M-V. Against eight measured equilibria, ωB97M-V's net reactions are 28 kJ/mol (109%) too favourable for the four in which HF replaces a borate's OH, and 6 (47%) off on average for the rest.", "smiles": "N[Si](N)(N)N([SiH3])[SiH3] + O=P(O)(O)O >> N[Si](N)(N)OP(=O)(O)O + [SiH3]N[SiH3]", "free_energy_at_25_C_kJ_per_mol": {"ωB97M-V": -74.5, "PBE0-D3(BJ)": -75.7, "r²SCAN-D4": -80.7, "LC-ωPBE-D3(BJ)": -76.0, "CCSD(T)": -74.6, "ωB97M-V in C-PCM": -64.7}, "energy_without_thermal_terms_by_ωB97M-V_kJ_per_mol": -77.4}, "starts_in_the_search": 10084, "series": ["Si–N(SiH₃)₂, with NH₂ or OH on the centre, in which what changes is the number of OH groups on the centre", "Si–N(SiH₃)₂, with NH₂ or F on the centre, in which what changes is the number of F groups on the centre", "Si(NH₂)₃ bound to N, in which what changes is the group that leaves", "Si(NH₂)₃ bound to SiH₃ through a bridge, in which what changes is the bridge", "Si(NH₂)₃–N(SiH₃)₂ with each etchant"], "structures_ang": {"the separate cluster": ["N 1.807 -1.118 0.863", "Si 0.476 -0.040 0.820", "N 1.180 1.517 1.002", "N -0.638 -0.689 1.956", "N -0.447 0.081 -0.665", "Si -1.771 -1.019 -0.920", "Si 0.114 1.170 -1.901", "H 1.645 -2.122 0.871", "H 2.655 -0.896 0.346", "H 0.599 2.352 0.958", "H 1.931 1.647 1.678", "H -1.552 -0.261 2.090", "H -0.289 -1.055 2.839", "H -2.937 -0.713 -0.053", "H -2.219 -0.906 -2.331", "H -1.373 -2.428 -0.673", "H -0.627 0.890 -3.157", "H -0.118 2.595 -1.552", "H 1.563 0.993 -2.170"], "the reactants' complex": ["N -0.724 -2.322 1.005", "Si -2.052 -1.144 0.643", "N -3.394 -1.266 1.629", "N -1.215 0.386 1.121", "N -2.400 -1.193 -1.006", "Si -1.590 -2.141 -2.255", "Si -3.740 -0.184 -1.577", "O 2.570 -0.120 1.001", "P 1.892 -0.328 -0.436", "O 3.043 -0.156 -1.511", "O 1.422 -1.754 -0.484", "O 0.824 0.733 -0.631", "O 0.596 -0.722 2.995", "O 3.168 2.368 1.616", "O 3.801 2.311 -2.009", "O 1.718 3.260 -0.523", "H -1.016 -3.304 0.916", "H -0.377 -2.184 1.972", "H -4.136 -1.941 1.451", "H -3.410 -0.922 2.588", "H -0.450 0.632 0.418", "H -1.852 1.190 1.189", "H -0.592 -1.326 -2.981", "H -2.639 -2.581 -3.204", "H -0.949 -3.317 -1.631", "H -3.816 1.021 -0.720", "H -3.436 0.194 -2.976", "H -5.021 -0.924 -1.525", "H 2.832 0.831 1.222", "H 3.333 0.792 -1.710", "H 0.147 -2.176 0.389", "H 1.394 -0.534 2.455", "H -0.720 0.284 2.031", "H 0.863 -0.604 3.918", "H 4.106 2.574 1.482", "H 2.689 2.866 0.911", "H 3.076 2.832 -1.587", "H 3.754 2.521 -2.955", "H 1.057 3.957 -0.643", "H 1.246 2.388 -0.588"], "saddle 1": ["N -0.331 -1.975 0.740", "Si -0.578 -0.357 1.066", "N 0.813 0.792 0.844", "N -0.587 -0.370 2.900", "N -1.996 0.333 0.463", "Si -3.212 -0.724 -0.262", "Si -2.428 2.028 0.661", "O 2.331 0.484 -2.400", "P 1.593 -0.926 -2.229", "O 1.540 -1.524 -3.725", "O 0.200 -0.688 -1.708", "O 2.481 -1.862 -1.465", "O 1.962 -1.353 3.438", "O -1.345 1.165 -2.880", "O 3.074 -0.862 0.948", "O 0.658 2.377 -1.520", "H -0.051 -2.638 1.459", "H -0.106 -2.275 -0.204", "H 0.762 1.344 -0.043", "H 1.728 0.267 0.845", "H -1.328 -0.976 3.278", "H 0.337 -0.752 3.248", "H -2.667 -1.480 -1.406", "H -3.755 -1.666 0.743", "H -4.292 0.183 -0.721", "H -3.687 2.132 1.435", "H -2.605 2.692 -0.647", "H -1.326 2.669 1.418", "H 1.773 1.264 -2.126", "H 0.971 -1.017 -4.329", "H -0.718 0.552 3.338", "H 1.979 -2.292 3.675", "H 2.433 -1.295 2.574", "H 2.929 -1.303 0.065", "H -1.212 1.128 -3.839", "H -0.838 0.390 -2.517", "H 0.890 1.488 1.598", "H 3.954 -0.458 0.906", "H -0.144 2.171 -2.065", "H 0.798 3.335 -1.559"], "intermediate 1": ["N -2.099 -0.324 -0.366", "Si -0.180 -0.386 -0.776", "N 1.741 -0.177 -1.081", "N -0.474 0.689 -2.082", "N -0.159 -2.116 -0.992", "Si 0.309 -3.146 0.334", "Si -0.546 -2.739 -2.572", "O -0.840 2.109 1.773", "P -0.110 0.856 2.107", "O -0.830 -0.080 3.139", "O 0.147 -0.015 0.831", "O 1.268 1.057 2.805", "O -0.292 3.286 -0.668", "O 2.881 2.818 1.945", "O -2.835 -1.500 2.249", "O 2.352 2.697 -0.677", "H -2.675 -0.686 -1.132", "H -2.432 0.630 -0.185", "H 2.036 -0.492 -2.011", "H 2.051 0.808 -0.983", "H 0.244 0.905 -2.770", "H -0.481 2.504 -1.231", "H 1.626 -2.730 0.880", "H 0.410 -4.538 -0.161", "H -0.675 -3.101 1.442", "H 0.467 -2.331 -3.579", "H -0.598 -4.217 -2.510", "H -1.863 -2.221 -3.024", "H 2.287 -0.721 -0.407", "H -1.624 -0.608 2.807", "H -1.401 0.798 -2.489", "H 1.412 3.020 -0.721", "H -0.517 2.969 0.238", "H -2.349 -0.874 0.471", "H 2.662 3.707 2.267", "H 1.891 1.800 2.448", "H -3.709 -1.292 2.616", "H -2.701 -2.449 2.408", "H 2.749 2.850 0.958", "H 2.854 3.240 -1.303"], "saddle 2": ["N -2.086 -0.236 -0.604", "Si -0.130 -0.162 -0.764", "N 1.789 0.237 -0.829", "N -0.354 1.128 -1.982", "N 0.048 -1.833 -1.161", "Si 0.415 -2.976 0.114", "Si -0.112 -2.450 -2.787", "O -1.345 2.180 1.471", "P -0.349 1.184 2.008", "O -0.975 0.298 3.166", "O -0.057 0.108 0.866", "O 0.969 1.724 2.491", "O -0.386 3.303 -0.701", "O 3.042 -0.049 1.893", "O -2.785 -1.341 2.084", "O 2.051 3.093 0.334", "H -2.568 -0.604 -1.430", "H -2.497 0.684 -0.412", "H 2.256 -0.071 -1.688", "H 1.990 1.242 -0.720", "H 0.408 1.232 -2.659", "H -0.383 2.289 -1.357", "H 1.632 -2.575 0.858", "H 0.645 -4.284 -0.546", "H -0.707 -3.104 1.075", "H 1.191 -2.925 -3.315", "H -1.071 -3.581 -2.823", "H -0.613 -1.349 -3.644", "H 2.281 -0.200 -0.034", "H -1.705 -0.307 2.844", "H -1.222 1.092 -2.523", "H -0.861 3.017 0.143", "H 0.564 3.398 -0.396", "H -2.362 -0.824 0.198", "H 2.320 0.564 2.169", "H 2.814 -0.895 2.305", "H -3.706 -1.258 2.378", "H -2.553 -2.272 2.229", "H 2.636 3.833 0.554", "H 1.775 2.692 1.195"], "intermediate 2": ["N 1.505 -0.840 -0.010", "Si 0.347 0.563 -0.673", "N -0.081 0.963 1.076", "N -1.051 1.857 -1.156", "N 1.601 1.438 -1.465", "Si 1.787 1.258 -3.201", "Si 2.757 2.450 -0.631", "O -0.423 -0.578 -1.570", "P -1.865 -1.251 -1.859", "O -2.881 -0.502 -1.034", "O -2.078 -1.323 -3.332", "O -1.658 -2.732 -1.312", "O -2.688 0.033 1.539", "O 1.041 -0.408 3.267", "O -1.377 -1.747 3.091", "O -0.277 -2.937 0.932", "H 0.965 -1.622 0.411", "H 2.031 -1.246 -0.791", "H -0.035 1.971 1.276", "H 0.485 0.491 1.821", "H -1.989 1.508 -0.911", "H -0.940 2.786 -0.735", "H 2.815 2.239 -3.621", "H 2.228 -0.112 -3.556", "H 0.502 1.541 -3.886", "H 2.581 3.876 -0.996", "H 4.143 2.044 -0.964", "H 2.525 2.280 0.824", "H -1.078 0.689 1.287", "H 0.230 -0.962 3.342", "H -1.070 2.007 -2.170", "H -1.199 -2.808 -0.422", "H -1.982 -1.118 2.623", "H -0.702 -2.614 1.768", "H 2.201 -0.547 0.683", "H 1.760 -1.035 3.097", "H -1.913 -2.210 3.753", "H -2.862 -0.216 0.586", "H -3.388 0.650 1.800", "H 0.034 -3.836 1.115"], "saddle 3": ["N -2.432 -0.048 -0.824", "Si -0.501 -0.258 -0.793", "N 1.330 0.206 -0.659", "N -0.552 0.823 -2.351", "N -0.400 -1.910 -1.257", "Si 0.072 -2.518 -2.827", "Si -0.740 -3.119 -0.028", "O -1.598 1.662 2.149", "P -0.829 0.386 2.299", "O -1.702 -0.730 3.053", "O -0.597 -0.257 0.865", "O 0.486 0.415 3.025", "O -0.919 2.666 -0.280", "O 2.424 -1.016 1.717", "O 2.103 2.583 2.801", "O 1.786 2.951 0.141", "H -2.861 -0.642 -0.106", "H -2.875 -0.308 -1.712", "H 1.883 -0.010 -1.495", "H 1.508 1.210 -0.445", "H 0.328 0.883 -2.877", "H -0.765 1.777 -2.008", "H -1.081 -3.116 -3.544", "H 1.123 -3.553 -2.678", "H 0.607 -1.388 -3.623", "H -0.798 -4.420 -0.738", "H 0.319 -3.180 1.006", "H -2.047 -2.858 0.620", "H 1.763 -0.321 0.129", "H -2.608 -0.821 2.712", "H -1.279 0.578 -3.034", "H -1.247 2.432 0.622", "H 0.011 2.948 -0.134", "H -2.736 0.910 -0.611", "H 1.743 -0.553 2.264", "H 2.171 -1.951 1.750", "H 1.521 1.788 2.918", "H 2.988 2.289 3.064", "H 2.415 3.591 -0.223", "H 1.985 2.879 1.113"], "intermediate 3": ["N -2.058 0.175 -0.432", "Si -0.136 0.125 -0.608", "N 1.771 0.352 -0.878", "N -0.315 0.595 -2.507", "N -0.101 -1.648 -0.879", "Si 0.546 -2.625 0.417", "Si -0.738 -2.545 -2.218", "O -0.905 1.961 2.086", "P -0.130 0.704 2.445", "O -1.021 -0.271 3.334", "O 0.102 -0.090 1.094", "O 1.168 0.893 3.173", "O -0.238 1.991 -0.349", "O 3.047 1.658 1.424", "O -2.986 -1.356 1.889", "O 1.865 3.499 -0.199", "H -2.557 -0.222 -1.233", "H -2.450 1.112 -0.298", "H 2.194 -0.516 -1.218", "H 2.031 1.077 -1.556", "H 0.355 0.114 -3.119", "H -0.143 1.597 -2.643", "H 1.877 -2.166 0.882", "H 0.751 -3.982 -0.165", "H -0.360 -2.798 1.576", "H 0.292 -2.887 -3.237", "H -1.364 -3.809 -1.761", "H -1.785 -1.740 -2.901", "H 2.267 0.610 -0.007", "H -1.805 -0.656 2.852", "H -1.238 0.425 -2.919", "H -0.585 2.161 0.608", "H 0.595 2.573 -0.408", "H -2.360 -0.389 0.383", "H 3.939 1.651 1.800", "H 2.425 1.395 2.156", "H -3.907 -1.227 2.167", "H -2.867 -2.318 1.827", "H 2.416 2.952 0.415", "H 2.406 3.625 -0.994"], "saddle 4": ["N -2.025 0.106 -0.646", "Si -0.092 0.086 -0.660", "N 1.852 0.247 -0.743", "N -0.072 0.696 -2.532", "N -0.041 -1.669 -1.076", "Si 0.489 -2.770 0.170", "Si -0.584 -2.417 -2.540", "O -0.818 1.781 2.073", "P -0.168 0.421 2.419", "O -1.190 -0.455 3.250", "O 0.001 -0.317 1.045", "O 1.109 0.506 3.191", "O -0.222 1.848 -0.250", "O 2.899 2.352 2.284", "O -3.066 -1.432 1.653", "O 2.095 3.145 -0.173", "H -2.450 -0.287 -1.491", "H -2.422 1.044 -0.536", "H 2.267 -0.082 0.134", "H 2.256 -0.333 -1.484", "H 0.576 0.188 -3.146", "H 0.227 1.677 -2.569", "H 1.773 -2.373 0.795", "H 0.742 -4.071 -0.512", "H -0.515 -3.041 1.228", "H 0.503 -2.608 -3.539", "H -1.195 -3.740 -2.269", "H -1.619 -1.561 -3.181", "H 2.206 1.203 -0.878", "H -1.955 -0.810 2.708", "H -0.981 0.678 -3.005", "H -0.579 1.952 0.897", "H 0.606 2.407 -0.290", "H -2.385 -0.463 0.139", "H 2.246 1.695 2.640", "H 2.974 3.033 2.968", "H -3.998 -1.310 1.894", "H -2.947 -2.391 1.558", "H 2.102 4.107 -0.279", "H 2.402 2.959 0.755"], "intermediate 4": ["N 0.586 -1.250 -2.620", "Si -0.609 -0.338 -1.361", "N -1.839 0.328 -0.002", "N -1.735 -1.985 -1.447", "N 0.448 1.121 -1.317", "Si -0.120 2.549 -2.113", "Si 1.954 1.110 -0.470", "O 0.326 -1.076 -0.039", "P 0.426 -2.311 0.890", "O -0.495 -2.019 2.140", "O 0.018 -3.586 0.246", "O 1.914 -2.379 1.386", "O -1.531 0.299 -2.668", "O 2.566 -0.607 3.159", "O -0.776 2.397 1.827", "O -0.036 0.264 3.353", "H 1.555 -1.224 -2.289", "H 0.383 -2.236 -2.812", "H -2.697 0.726 -0.395", "H -2.129 -0.376 0.683", "H -1.287 -2.804 -1.005", "H -2.652 -1.883 -1.001", "H -0.056 2.512 -3.598", "H 0.756 3.680 -1.695", "H -1.497 2.938 -1.713", "H 2.794 -0.063 -0.832", "H 2.732 2.317 -0.863", "H 1.835 1.150 1.008", "H -1.395 1.082 0.547", "H -0.052 3.005 1.608", "H -1.933 -2.236 -2.420", "H 2.207 -1.670 2.058", "H -2.488 0.167 -2.675", "H 0.569 -0.769 -3.524", "H 1.690 -0.173 3.296", "H -1.471 2.958 2.204", "H -0.302 1.069 2.840", "H -0.432 0.359 4.233", "H 3.133 0.084 2.781", "H -0.358 -1.132 2.600"], "saddle 5": ["N 0.858 -0.965 -2.532", "Si -0.536 -0.345 -1.274", "N -2.038 0.053 -0.109", "N -1.453 -2.055 -1.719", "N 0.425 1.212 -0.817", "Si 0.260 2.538 -1.985", "Si 2.025 0.932 -0.093", "O 0.311 -1.164 0.007", "P 0.014 -2.242 1.131", "O -1.034 -1.664 2.065", "O -0.315 -3.557 0.488", "O 1.405 -2.393 1.889", "O -1.374 0.459 -2.533", "O 1.870 -0.621 3.815", "O -0.653 2.267 1.279", "O -0.538 0.632 3.184", "H 1.482 -0.220 -2.854", "H 1.458 -1.681 -2.111", "H -2.149 1.052 0.083", "H -2.932 -0.234 -0.516", "H -1.089 -2.841 -1.151", "H -2.464 -2.033 -1.554", "H -1.109 3.096 -1.985", "H 0.700 2.162 -3.349", "H 1.161 3.626 -1.521", "H 1.920 0.671 1.353", "H 2.789 -0.140 -0.764", "H 2.799 2.189 -0.264", "H -1.950 -0.424 0.804", "H -0.173 1.812 0.376", "H -1.360 -2.320 -2.704", "H 1.593 -1.705 2.596", "H -1.328 0.109 -3.432", "H 0.479 -1.376 -3.392", "H 1.093 -0.028 3.708", "H -0.219 3.106 1.510", "H -0.601 1.619 2.106", "H -1.180 0.810 3.888", "H 2.638 -0.071 3.595", "H -0.784 -0.265 2.781"], "intermediate 5": ["N -0.646 -2.380 -1.815", "Si -0.069 -0.566 -1.381", "N -1.831 -0.212 -0.664", "N 1.661 -1.035 -2.128", "N 0.583 1.234 -0.861", "Si 0.746 2.387 -2.251", "Si 1.903 1.230 0.393", "O 0.494 -1.074 0.173", "P 0.031 -2.099 1.303", "O -1.312 -1.627 1.821", "O 0.090 -3.492 0.748", "O 1.152 -1.955 2.418", "O -0.478 -0.001 -2.936", "O 0.834 -0.020 4.194", "O -1.493 2.351 0.703", "O -1.471 0.789 2.930", "H -0.371 -3.058 -1.079", "H -1.661 -2.471 -1.924", "H -2.010 0.781 -0.466", "H -2.594 -0.517 -1.278", "H 2.151 -1.727 -1.551", "H 1.564 -1.437 -3.067", "H -0.582 2.693 -2.808", "H 1.696 1.820 -3.227", "H 1.321 3.629 -1.685", "H 2.930 0.235 0.037", "H 2.516 2.577 0.330", "H 1.312 1.031 1.720", "H -1.951 -0.701 0.242", "H -0.200 1.655 -0.299", "H 2.317 -0.258 -2.250", "H 1.026 -1.211 3.085", "H -1.392 0.254 -3.122", "H -0.258 -2.713 -2.703", "H 0.624 -0.390 5.065", "H -1.369 3.292 0.896", "H -1.501 1.883 1.577", "H -2.271 0.839 3.475", "H -0.010 0.384 3.873", "H -1.479 -0.121 2.514"], "saddle 6": ["N -0.916 -2.495 -1.837", "Si -0.266 -0.785 -1.466", "N -1.915 -0.170 -0.769", "N 1.494 -1.262 -2.097", "N 0.800 1.660 -0.802", "Si 0.969 2.647 -2.239", "Si 2.077 1.437 0.380", "O 0.317 -0.994 0.096", "P 0.071 -2.059 1.274", "O -1.369 -1.657 1.846", "O -0.085 -3.418 0.651", "O 1.143 -1.854 2.300", "O -0.613 0.057 -2.855", "O 0.982 0.023 4.225", "O -1.562 2.144 0.861", "O -1.400 0.663 3.160", "H -0.694 -3.119 -1.023", "H -1.933 -2.526 -1.977", "H -1.831 0.746 -0.277", "H -2.635 -0.056 -1.489", "H 1.869 -2.067 -1.582", "H 1.544 -1.499 -3.095", "H -0.374 3.029 -2.727", "H 1.707 1.885 -3.275", "H 1.745 3.885 -1.959", "H 2.971 0.332 -0.043", "H 2.919 2.660 0.475", "H 1.479 1.165 1.698", "H -2.284 -0.805 -0.050", "H -0.055 1.933 -0.291", "H 2.178 -0.510 -1.953", "H 1.087 -0.699 3.549", "H -0.015 0.013 -3.614", "H -0.506 -2.919 -2.678", "H 0.910 -0.432 5.077", "H -2.238 2.834 0.923", "H -1.525 1.709 1.746", "H -2.094 0.754 3.830", "H -0.545 0.541 3.658", "H -1.406 -0.790 2.348"], "the products' complex": ["N -0.883 -2.975 -0.612", "Si -0.869 -1.059 -0.796", "N 0.177 -1.238 -2.323", "N -0.829 0.833 -1.058", "N -1.258 2.194 1.644", "Si -1.247 3.880 1.232", "Si -2.442 1.343 2.584", "O -0.040 -0.947 0.608", "P 1.233 -0.618 1.527", "O 1.083 -1.357 2.810", "O 1.394 0.879 1.574", "O 2.448 -1.281 0.715", "O -2.501 -0.969 -0.938", "O 1.843 -3.807 -0.361", "O 1.825 2.127 -0.743", "O 2.705 -0.188 -1.689", "H -1.344 -3.477 -1.380", "H 0.082 -3.366 -0.523", "H 0.301 -2.199 -2.663", "H -0.199 -0.706 -3.119", "H -1.228 1.299 -0.222", "H 0.108 1.254 -1.165", "H -2.639 4.382 1.319", "H -0.386 4.685 2.138", "H -0.741 4.067 -0.152", "H -3.763 1.968 2.334", "H -2.169 1.385 4.047", "H -2.477 -0.082 2.176", "H 1.149 -0.862 -2.163", "H 2.198 3.018 -0.685", "H -1.391 1.139 -1.859", "H 2.649 -0.856 -0.171", "H -0.312 1.777 1.693", "H -1.375 -3.248 0.246", "H 2.001 -4.537 0.257", "H 2.158 -3.004 0.105", "H 1.734 1.783 0.186", "H -3.049 -1.764 -0.854", "H 2.545 0.771 -1.487", "H 3.506 -0.244 -2.231"]}, "run_times": ["search by a learned potential (OrbMol-v2) plus a model of solvation (40 atoms): 1,177 s on 32 vCPUs (AMD EPYC).", "convergence of saddles, with the descents to their ends, by B3LYP-D4 in C-PCM water, in PySCF, 6 runs (40 atoms): 1,342 to 2,278 s each on 16 vCPUs (AMD EPYC, Intel Xeon).", "relaxation of the lowest candidates by B3LYP-D4 in C-PCM water, in PySCF, 7 runs (40 atoms): 976 to 1,344 s each on 16 vCPUs (AMD EPYC, Intel Xeon).", "vibrations by B3LYP-D4 in C-PCM water, in PySCF, 26 runs (40 atoms): 901 to 1,741 s each on 32 vCPUs (AMD EPYC, Intel Xeon).", "def2-TZVPD single points in PySCF, in four functionals in SMD water, and in ωB97M-V also in C-PCM and a vacuum, 13 runs (40 atoms): 1,580 to 2,354 s each on 8 vCPUs (AMD EPYC, Intel Xeon).", "search by a learned potential (OrbMol-v2) plus a model of solvation, 6 runs (17 to 21 atoms): 94 to 1,065 s each on 16 vCPUs (AMD EPYC, Intel Xeon).", "relaxation of the lowest candidates by B3LYP-D4 in C-PCM water, in PySCF, 4 runs (17 to 21 atoms): 169 to 338 s each on 8 vCPUs (AMD EPYC, Intel Xeon).", "vibrations by B3LYP-D4 in C-PCM water, in PySCF, 4 runs (17 to 21 atoms): 234 to 357 s each on 16 vCPUs (AMD EPYC, Intel Xeon).", "def2-TZVPD single points in PySCF, in four functionals in SMD water, and in ωB97M-V also in C-PCM and a vacuum, 6 runs (8 to 21 atoms): 84 to 501 s each on 4 vCPUs (AMD EPYC, Intel Xeon).", "search by a learned potential (OrbMol-v2) plus a model of solvation, 2 runs (8 to 10 atoms): 133 to 161 s each on 4 vCPUs (AMD EPYC).", "relaxation of the lowest candidates by B3LYP-D4 in C-PCM water, in PySCF, 2 runs (8 to 10 atoms): 53 to 66 s each on 4 vCPUs (AMD EPYC).", "vibrations by B3LYP-D4 in C-PCM water, in PySCF, 2 runs (8 to 10 atoms): 79 to 86 s each on 4 vCPUs (AMD EPYC)."]}